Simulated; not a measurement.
{"formula": "CsTmZnTe3", "space_group": "Cmcm", "property": "the gap and the moments in a hybrid functional", "method": {"name": "a hybrid functional, starting from the crystal as relaxed in r²SCAN+rVV10", "program": "dft", "settings": {"hybrid": "r2SCANh"}, "run_in": "r²SCANh", "as_run": ["The DFT code calculated the crystal as relaxed in r²SCAN+rVV10, with no atom moved, in r²SCANh, which has 10% exact exchange at every range, with the rest of exchange and correlation from r²SCAN."], "in_general": "Bands and any moments are made self-consistent in the hybrid from the ground state's magnetic order, with atoms held and without spin–orbit coupling. The less a crystal screens, the more exact exchange it needs. In our tests against 125 nonmagnetic solids' measured gaps, HSE06 was mostly nearer where PBE0 gave under 5 eV, which averaged 0.5 too wide. PBE0 was nearer above. Beyond 6.5 eV both fell short. The DFT code gives the levels and the moments, and our own scripts find the band edges among them.", "caveats": ["The 4f electrons of Tm are held in the core, so these bands lack their levels, some of which may really lie inside a gap.", "Spin–orbit coupling, which is left out, may narrow this gap. In our tests on 257 tellurides, pooled over methods from PBE and r²SCAN to hybrids and G₀W₀, it took 0.2 eV off the gap in the median, and up to 0.6.", "Our PAW files hold the 4f electrons of Tm in the core, as those of a trivalent ion, so its 4f moments and levels are left out unless a method treats that shell by name."]}, "notes": ["The DFT code calculated the crystal as relaxed in r²SCAN+rVV10, with no atom moved, in r²SCANh, which has 10% exact exchange at every range, with the rest of exchange and correlation from r²SCAN.", "The 4f electrons of Tm are held in the core, so these bands lack their levels, some of which may really lie inside a gap."], "structure": {"cell": {"a": 4.346, "b": 16.742, "c": 11.509}, "sites": [["Cs", "4c", 0, 0.2549, 0.25], ["Tm", "4a", 0, 0, 0], ["Zn", "4c", 0, 0.5401, 0.25], ["Te", "4c", 0, 0.9419, 0.25], ["Te", "8f", 0, 0.3784, 0.5547]], "relaxed_in": "r²SCAN+rVV10", "starting_structure": "a measured one from the Crystallography Open Database"}, "values": {"band_gap_by_r²SCANh_in_eV": 2.24}, "notes_on_the_results": {"notes": ["Band gap (r²SCANh): 2.24 eV, direct, at Γ. The conduction bands are as low at the zone-boundary point k = (0, 1, 0), to within 0.01 eV. Spin–orbit coupling, which is left out, may narrow this gap. In our tests on 257 tellurides, pooled over methods from PBE and r²SCAN to hybrids and G₀W₀, it took 0.2 eV off the gap in the median, and up to 0.6. r²SCAN+rVV10's own gap is 1.72 eV, and direct. Here k is in the reciprocal axes of the conventional cell."]}, "run_times": {"this_calculation": ["r²SCANh single point with band energies (12 atoms, 24 k-points, bands at 3 k-points): 90 s on 16 vCPUs (AMD EPYC)."]}}